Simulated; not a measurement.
{"material": "amorphous Si₂Tb₂O₇ on monolayer WSe₂", "family": "amorphous insulators on monolayer channels", "design": {"channel": "WSe2", "host": "Si", "guest": "Tb", "share": 0.5, "nitrogen": 0}, "what": "one cell of amorphous Si₂Tb₂O₇", "formula": "Tb20O70Si20", "method": "Quenched from the melt with the learned potential PET-MAD, which also gave the vibrations, and relaxed with its cell in r²SCAN (our DFT code). The gap with vibrations is from one snapshot, so its difference from the gap at rest is noisy. A gap is at Γ. It passes over one filled level for every 20 anions, and up to as many empty ones that are spread over fewer than ten atoms. The optical permittivity is from r²SCAN in VASP.", "check_against_measurements": {"summary": "This method failed its check, against 20 barriers for holes by photoemission on MoS₂ and WS₂ of one or more layers. A change of insulator was 1.31 eV off (root mean square), where 0.5 was allowed and predicting no change gives 1.28. The values were 1.0 eV off, and the worst, one each of TiO₂ and ZnO, 2.5 eV. Three changes of channel on silica were 0.95 eV off, against 0.57. Six conduction edges by internal photoemission were from 0.4 eV too low to 1.4 eV too high. These figures are from before hydrogen was tethered to the anions in the melt. The channel's gap, which the barrier for electrons subtracts, is unchecked, as are the density, the permittivity and the bonds.", "properties": {}}, "known_limit": "Where our DFT code holds a lanthanide's 4f shell in the core, it uses pslibrary's PAW files with an added f projector. That projector was set by agreement with VASP, so a repeat in VASP isn't wholly independent.", "caveats": ["The learned potential treated Tb as Y. DFT has Tb with its 4f shell in the core, so the edges leave out any 4f levels.", "By our own rule, a cell is partly crystallised if its cations' strongest Bragg peak is over half a perfect crystal's. Glassy ones have 0.15 to 0.4 of it, and some lie between.", "The hybrid's gaps of these glasses can miss those of real films by about 2 eV either way. Silica's is 9.9 eV against a measured 8.9 (Afanas'ev and Stesmans, 2000)."], "quench_ps": 13.8, "partly_crystallised": false, "density_g_cm3": 5.198, "optical_permittivity_zz": 3.003, "gap_ev": {"r2scan": 4.372, "hse06": 5.438, "dielectric_dependent_pbe0": 6.966, "dielectric_dependent_pbe0_with_vibrations": 7.543}, "cations": {"Si": {"anions_around": 4.0, "median_bond_angstrom": 1.631}, "Tb": {"anions_around": 6.7, "median_bond_angstrom": 2.342}}, "largest_force_left_ev_angstrom": 0.063, "structure_from_learned_potential": {"lattice_angstrom": [[11.635, 0.0, 0.0], [0.0, 11.635, 0.0], [0.0, 0.0, 11.635]], "sites_fractional": [["Tb", 0.6546, 0.1158, 0.9575], ["O", 0.7832, 0.9124, 0.3188], ["O", 0.9157, 0.7009, 0.5355], ["Tb", 0.5401, 0.8103, 0.9869], ["Si", 0.8907, 0.0145, 0.6133], ["Tb", 0.9156, 0.5322, 0.4616], ["O", 0.3438, 0.2705, 0.497], ["Si", 0.1688, 0.6079, 0.315], ["Si", 0.1052, 0.3608, 0.2549], ["O", 0.6624, 0.992, 0.146], ["Si", 0.811, 0.7695, 0.5918], ["O", 0.1222, 0.7208, 0.2401], ["O", 0.7367, 0.1306, 0.3022], ["Si", 0.617, 0.7118, 0.7267], ["Si", 0.1729, 0.5116, 0.9368], ["Si", 0.6156, 0.0814, 0.25], ["O", 0.8467, 0.6887, 0.9741], ["O", 0.8932, 0.5546, 0.2496], ["Si", 0.2792, 0.8459, 0.5978], ["O", 0.544, 0.016, 0.3436], ["O", 0.1226, 0.9346, 0.8253], ["O", 0.6858, 0.0672, 0.7766], ["O", 0.5535, 0.568, 0.2285], ["Tb", 0.9302, 0.3094, 0.7174], ["O", 0.8533, 0.4064, 0.8707], ["O", 0.9746, 0.4991, 0.6602], ["Si", 0.8292, 0.8275, 0.976], ["O", 0.9152, 0.1117, 0.7066], ["O", 0.231, 0.5963, 0.0371], ["O", 0.4306, 0.3485, 0.6833], ["O", 0.4391, 0.733, 0.1416], ["O", 0.7366, 0.3372, 0.675], ["O", 0.3876, 0.8392, 0.5114], ["O", 0.7064, 0.8844, 0.9542], ["Tb", 0.382, 0.3199, 0.8739], ["Tb", 0.3908, 0.5243, 0.1224], ["O", 0.5429, 0.2298, 0.8638], ["O", 0.3613, 0.7853, 0.9201], ["O", 0.085, 0.2488, 0.6195], ["O", 0.5223, 0.0397, 0.6369], ["Si", 0.868, 0.4196, 0.2182], ["O", 0.7456, 0.3728, 0.2465], ["O", 0.286, 0.4991, 0.581], ["O", 0.3593, 0.2249, 0.0515], ["Tb", 0.5595, 0.9037, 0.4889], ["Tb", 0.3893, 0.6271, 0.8114], ["O", 0.1013, 0.5831, 0.4341], ["O", 0.5227, 0.7436, 0.3688], ["Tb", 0.2478, 0.7929, 0.079], ["O", 0.2102, 0.3791, 0.9585], ["Si", 0.8885, 0.3155, 0.9724], ["O", 0.03, 0.7228, 0.776], ["O", 0.2525, 0.1543, 0.8365], ["Si", 0.4183, 0.2361, 0.1743], ["O", 0.8788, 0.3209, 0.5143], ["O", 0.1938, 0.1011, 0.4247], ["Tb", 0.0994, 0.9379, 0.4011], ["O", 0.5205, 0.6451, 0.6539], ["O", 0.2494, 0.9754, 0.043], ["O", 0.5469, 0.1724, 0.1692], ["O", 0.0359, 0.5377, 0.9478], ["O", 0.1379, 0.4941, 0.2269], ["O", 0.2754, 0.9647, 0.6673], ["Si", 0.7424, 0.3539, 0.5361], ["O", 0.7557, 0.6876, 0.7032], ["O", 0.3067, 0.6097, 0.322], ["O", 0.1207, 0.2639, 0.164], ["O", 0.1725, 0.3144, 0.3713], ["O", 0.4693, 0.4589, 0.4772], ["Si", 0.5399, 0.7048, 0.2399], ["Tb", 0.1295, 0.6162, 0.6391], ["Tb", 0.5834, 0.2228, 0.6786], ["Tb", 0.1651, 0.1938, 0.0032], ["O", 0.7056, 0.7934, 0.5101], ["O", 0.5074, 0.9724, 0.872], ["Si", 0.7404, 0.8803, 0.1904], ["Tb", 0.9937, 0.6383, 0.1001], ["O", 0.0811, 0.7791, 0.9938], ["Si", 0.0436, 0.8296, 0.8668], ["O", 0.9714, 0.3594, 0.3058], ["Si", 0.8217, 0.0405, 0.3659], ["O", 0.6005, 0.8505, 0.7047], ["O", 0.6512, 0.7732, 0.1788], ["O", 0.6376, 0.2776, 0.4863], ["Si", 0.2726, 0.2126, 0.3934], ["Tb", 0.5935, 0.412, 0.3401], ["O", 0.0186, 0.0109, 0.5498], ["Si", 0.5808, 0.9814, 0.7499], ["O", 0.7318, 0.4805, 0.4768], ["O", 0.2917, 0.7253, 0.6701], ["O", 0.445, 0.3665, 0.2132], ["O", 0.165, 0.8177, 0.52], ["O", 0.2151, 0.5484, 0.8085], ["O", 0.8021, 0.0496, 0.5054], ["O", 0.0005, 0.2497, 0.9165], ["Tb", 0.0187, 0.2136, 0.4546], ["O", 0.9185, 0.8891, 0.892], ["O", 0.9557, 0.0597, 0.3384], ["O", 0.8553, 0.8877, 0.6543], ["Tb", 0.3112, 0.9716, 0.868], ["Tb", 0.1292, 0.0893, 0.7017], ["Si", 0.3772, 0.3944, 0.5617], ["O", 0.8548, 0.8544, 0.1161], ["O", 0.4291, 0.4919, 0.9435], ["O", 0.7897, 0.2238, 0.0003], ["Tb", 0.4059, 0.6406, 0.4909], ["O", 0.5817, 0.685, 0.8588], ["O", 0.9152, 0.395, 0.0891], ["O", 0.3458, 0.1801, 0.2807], ["Tb", 0.8957, 0.5822, 0.8174]]}, "structure_after_r2scan": {"lattice_angstrom": [[12.009, 0.05, -0.145], [0.05, 11.159, -0.141], [-0.145, -0.141, 11.59]], "sites_fractional": [["Tb", 0.6654, 0.1214, 0.9673], ["O", 0.771, 0.9008, 0.3246], ["O", 0.8982, 0.7124, 0.5183], ["Tb", 0.5446, 0.8038, 0.9843], ["Si", 0.8948, 0.0117, 0.6115], ["Tb", 0.916, 0.5323, 0.4554], ["O", 0.3251, 0.2656, 0.5056], ["Si", 0.1641, 0.6093, 0.3209], ["Si", 0.098, 0.3559, 0.2496], ["O", 0.6443, 0.9829, 0.1544], ["Si", 0.796, 0.7715, 0.5848], ["O", 0.1177, 0.7338, 0.2578], ["O", 0.7419, 0.1278, 0.2976], ["Si", 0.6157, 0.7063, 0.719], ["Si", 0.1761, 0.5076, 0.9353], ["Si", 0.6157, 0.0836, 0.2607], ["O", 0.8579, 0.6933, 0.9747], ["O", 0.8965, 0.5633, 0.2484], ["Si", 0.2782, 0.8423, 0.6011], ["O", 0.5465, 0.0373, 0.3619], ["O", 0.1196, 0.9481, 0.8304], ["O", 0.6848, 0.0723, 0.7835], ["O", 0.5372, 0.5701, 0.2693], ["Tb", 0.9331, 0.3147, 0.7093], ["O", 0.8602, 0.408, 0.8668], ["O", 0.9783, 0.5094, 0.6522], ["Si", 0.832, 0.8367, 0.9796], ["O", 0.9196, 0.1148, 0.7051], ["O", 0.2203, 0.6014, 0.0417], ["O", 0.4314, 0.3533, 0.6893], ["O", 0.4451, 0.7264, 0.1366], ["O", 0.7432, 0.3531, 0.6715], ["O", 0.3875, 0.8201, 0.526], ["O", 0.7091, 0.8871, 0.9528], ["Tb", 0.3835, 0.3096, 0.8804], ["Tb", 0.3782, 0.5262, 0.1242], ["O", 0.5548, 0.2431, 0.8768], ["O", 0.3682, 0.7774, 0.9274], ["O", 0.0824, 0.2555, 0.6084], ["O", 0.5149, 0.0529, 0.6523], ["Si", 0.8687, 0.4251, 0.21], ["O", 0.7474, 0.38, 0.2279], ["O", 0.3052, 0.5159, 0.5827], ["O", 0.365, 0.21, 0.0564], ["Tb", 0.5457, 0.9148, 0.5007], ["Tb", 0.3942, 0.6136, 0.7972], ["O", 0.1004, 0.5774, 0.437], ["O", 0.5112, 0.7813, 0.3543], ["Tb", 0.255, 0.8019, 0.0795], ["O", 0.2214, 0.3766, 0.9724], ["Si", 0.9036, 0.3157, 0.966], ["O", 0.0307, 0.7313, 0.7794], ["O", 0.2617, 0.1547, 0.8318], ["Si", 0.4135, 0.2318, 0.1833], ["O", 0.8772, 0.3197, 0.5095], ["O", 0.1851, 0.0877, 0.4139], ["Tb", 0.0916, 0.911, 0.3974], ["O", 0.5222, 0.6379, 0.6421], ["O", 0.2546, 0.9821, 0.0257], ["O", 0.549, 0.188, 0.1908], ["O", 0.0429, 0.5331, 0.9352], ["O", 0.1279, 0.4957, 0.2248], ["O", 0.2684, 0.9781, 0.6492], ["Si", 0.7454, 0.3548, 0.5314], ["O", 0.7508, 0.6838, 0.6949], ["O", 0.2981, 0.6092, 0.3189], ["O", 0.1147, 0.2535, 0.1582], ["O", 0.1658, 0.3105, 0.3667], ["O", 0.4704, 0.4338, 0.4723], ["Si", 0.5398, 0.71, 0.2402], ["Tb", 0.1379, 0.6186, 0.6416], ["Tb", 0.5927, 0.2385, 0.6906], ["Tb", 0.1728, 0.1735, 0.0005], ["O", 0.6862, 0.7941, 0.5107], ["O", 0.5079, 0.975, 0.8781], ["Si", 0.7329, 0.8725, 0.1927], ["Tb", 0.0056, 0.6325, 0.0966], ["O", 0.0851, 0.7908, 0.0009], ["Si", 0.0432, 0.8413, 0.8744], ["O", 0.9679, 0.3555, 0.2986], ["Si", 0.822, 0.0316, 0.3643], ["O", 0.5959, 0.852, 0.7072], ["O", 0.6542, 0.7544, 0.1739], ["O", 0.6459, 0.2684, 0.4866], ["Si", 0.2626, 0.2044, 0.3938], ["Tb", 0.5977, 0.3889, 0.3319], ["O", 0.0173, 0.9959, 0.5511], ["Si", 0.5786, 0.9873, 0.7591], ["O", 0.731, 0.4805, 0.4645], ["O", 0.282, 0.7553, 0.7115], ["O", 0.4301, 0.3698, 0.2207], ["O", 0.1705, 0.796, 0.5242], ["O", 0.2217, 0.537, 0.8077], ["O", 0.8116, 0.0549, 0.5027], ["O", 0.0128, 0.2506, 0.909], ["Tb", 0.0143, 0.2056, 0.4446], ["O", 0.9213, 0.903, 0.9032], ["O", 0.9514, 0.0391, 0.3335], ["O", 0.8423, 0.8902, 0.6559], ["Tb", 0.3141, 0.9536, 0.8472], ["Tb", 0.1293, 0.0969, 0.7006], ["Si", 0.3784, 0.3917, 0.5633], ["O", 0.8464, 0.8657, 0.1216], ["O", 0.4255, 0.4954, 0.9482], ["O", 0.8106, 0.2201, 0.998], ["Tb", 0.4322, 0.6288, 0.46], ["O", 0.5841, 0.675, 0.8501], ["O", 0.9246, 0.4056, 0.0837], ["O", 0.3419, 0.1729, 0.2857], ["Tb", 0.8982, 0.5904, 0.8101]]}, "run_times": ["r²SCAN and HSE06 on the channel in our DFT code, 2 runs (3 to 12 atoms): 24 to 45 s each on 16 vCPUs (AMD EPYC, Intel Xeon).", "melt, quench and vibrations of the glass with PET-MAD, 6 runs (110 atoms): 1,655 to 3,302 s each on 4 vCPUs (AMD EPYC).", "r²SCAN relaxation of the glass in our DFT code, 6 runs (110 atoms): 213 to 869 s each on 16 vCPUs (AMD EPYC, Intel Xeon).", "levels of the glass in our DFT code, once with HSE06 and twice with dielectric-dependent PBE0, 6 runs (110 atoms): 219 to 631 s each on 16 vCPUs (AMD EPYC, Intel Xeon).", "melt and quench of the film with PET-MAD, 16 runs (133 atoms): 853 to 1,870 s each on 4 vCPUs (AMD EPYC, Intel Xeon).", "relaxation of the sheet on the film with PET-MAD and D3, 16 runs (169 atoms): 360 to 782 s each on 4 vCPUs (AMD EPYC).", "r²SCAN+rVV10 relaxation of the stack in our DFT code, 16 runs (169 atoms): 88 to 264 s each on 16 vCPUs (AMD EPYC, Intel Xeon)."]}